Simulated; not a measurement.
{"formula": "Zr5Zn3", "space_group": "P4/mmm", "property": "electric field gradients and quadrupole couplings", "method": {"name": "r²SCAN", "program": "dft", "known_error": "In our tests on 74 crystals, 83 quadrupole couplings of various elements lay typically 10% from the measured ones, and within 25% four times in five, though small ones can be far off."}, "notes": ["The gradients are for atoms at rest. Vzz is the tensor's principal value of largest size. A coupling is the size of eQVzz/h, for the isotope's tabulated quadrupole moment Q (Stone, IAEA, INDC(NDS)-0833, 2021). A site's number counts its element's sites in the structure's order."], "caution": "Some of these results are doubtful; see the notes after them.", "structure": {"cell": {"a": 3.295, "c": 14.65}, "sites": [["Zr", "1a", 0, 0, 0], ["Zr", "2g", 0, 0, 0.2358], ["Zr", "2h", 0.5, 0.5, 0.3796], ["Zn", "1b", 0, 0, 0.5], ["Zn", "2h", 0.5, 0.5, 0.116]], "relaxed_in": "r²SCAN", "starting_structure": "a calculated one from the Alexandria database"}, "values": {"sites": {"Zr1": {"Vzz_1e21_V_per_m2": 0.03}, "Zr2": {"Vzz_1e21_V_per_m2": -0.58, "asymmetry": 0.0, "isotope": "91Zr", "quadrupole_coupling_size_MHz": 2.46, "highest_NQR_line_MHz": 0.738}, "Zr3": {"Vzz_1e21_V_per_m2": -0.91, "asymmetry": 0.0, "isotope": "91Zr", "quadrupole_coupling_size_MHz": 3.87, "highest_NQR_line_MHz": 1.16}, "Zn1": {"Vzz_1e21_V_per_m2": -0.87, "asymmetry": 0.0, "Vzz_axis": "along c", "isotope": "67Zn", "quadrupole_coupling_size_MHz": 2.56, "highest_NQR_line_MHz": 0.768}, "Zn2": {"Vzz_1e21_V_per_m2": -0.54, "asymmetry": 0.0, "Vzz_axis": "along c", "isotope": "67Zn", "quadrupole_coupling_size_MHz": 1.6, "highest_NQR_line_MHz": 0.481}}}, "ground_state": {"method": "r²SCAN", "program": "dft", "energy_above_hull_meV_per_atom": 13, "magnetic_order": "none"}, "notes_on_the_results": {"notes": ["At Zn2, a coarser mesh of k-points changes the gradient by 6%.", "At Zr1, Zr2 and Zr3, a coarser mesh of k-points may change the gradient by up to a quarter, or by 0.04 × 10²¹ V/m² where it is small.", "At Zr1 the asymmetry comes out as 0.00, and 91Zr's coupling and highest NQR line as 0.143 and 0.043 MHz. Only Vzz is given as a value, and it shows only that the gradient is near zero, since in a metal so small a one may be mostly the k-mesh's noise."]}, "run_times": {"this_property": ["r²SCAN single point with electric field gradients (8 atoms, 2,592 k-points): 14 s on 16 vCPUs (AMD EPYC).", "r²SCAN single point with electric field gradients (8 atoms, 1,176 k-points): 22 s on 4 vCPUs (AMD EPYC).", "Together these used 5.2 vCPU-minutes."]}}